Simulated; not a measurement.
{"formula": "Cu2ZnSnS4", "space_group": "Pmn2_1", "property": "infrared spectrum", "method": {"name": "r²SCAN, from the harmonic vibrations at Γ and the Born charges", "program": "dft", "known_error": "In our tests of r²SCAN on 200 measured infrared and Raman lines of 41 crystals, half of the frequencies were within 1.6% and nine in ten within 7%, soft ones worst, but no intensity was compared with a measurement."}, "notes": ["By symmetry, the optical modes are 10A2, seen in Raman spectra alone; and 13A1 + 9B1 + 13B2, seen in both Raman and infrared spectra.", "Only a few kinds of bond are examined in naming a mode's motion, so it may also stretch others.", "The lines are at their harmonic, transverse frequencies. Stability away from Γ wasn't calculated. Intensities are areas, averaged over directions and for a mole of the formula as it's written. A relative one has the largest as 100, and is null where symmetry forbids the line. Brackets give the direction of the field that is absorbed. Only the main shares of the kinetic energy are given.", "The values leave out spin–orbit coupling.", "The remaining notes are on the crystal's structure and ground state.", "A real form can lie above another if it is made at high pressure or temperature. DFT can also misrank two forms, as r²SCAN puts rutile above anatase, and hcp Co above bcc.", "r²SCAN puts Cu's and Ag's filled d levels too high, so such a compound's gap is typically 0.6 to 1.1 eV too narrow, and can close."], "caution": "The crystal's structure or ground state is in some doubt; see the notes after the results.", "structure": {"cell": {"a": 7.607, "b": 6.615, "c": 6.304}, "sites": [["Cu", "4b", 0.2508, 0.1683, 0], ["Zn", "2a", 0, 0.3341, 0.4953], ["Sn", "2a", 0, 0.664, 0.9957], ["S", "2a", 0, 0.3177, 0.867], ["S", "2a", 0, 0.671, 0.383], ["S", "4b", 0.2432, 0.1554, 0.3628]], "relaxed_in": "r²SCAN", "starting_structure": "a calculated one from the Materials Project"}, "values": {"infrared_active_lines": 35, "strongest_line_cm-1": 244, "its_intensity_km_per_mol": 284, "total_intensity_km_per_mol": 1617, "highest_polar_longitudinal_frequency_cm-1": 362, "lines": [{"frequency_cm-1": 56, "symmetry": "A2", "relative_intensity": null, "raman_active": true, "kinetic_energy": "Sn 45%, Zn 24%, S 21%"}, {"frequency_cm-1": 58, "symmetry": "A2", "relative_intensity": null, "raman_active": true, "kinetic_energy": "Cu 67%, S 23%"}, {"frequency_cm-1": 65, "symmetry": "A1 (∥ c)", "relative_intensity": 0, "raman_active": true, "kinetic_energy": "Cu 41%, Sn 27%, S 21%"}, {"frequency_cm-1": 73, "symmetry": "B1 (∥ a)", "relative_intensity": 1, "raman_active": true, "kinetic_energy": "Cu 53%, Sn 22%, S 15%"}, {"frequency_cm-1": 79, "symmetry": "A2", "relative_intensity": null, "raman_active": true, "kinetic_energy": "Cu 84%, S 15%"}, {"frequency_cm-1": 81, "symmetry": "B1 (∥ a)", "relative_intensity": 0, "raman_active": true, "kinetic_energy": "Cu 77%"}, {"frequency_cm-1": 83, "symmetry": "B2 (∥ b)", "relative_intensity": 0, "raman_active": true, "kinetic_energy": "Sn 50%, Zn 24%, S 17%"}, {"frequency_cm-1": 85, "symmetry": "A1 (∥ c)", "relative_intensity": 0, "raman_active": true, "kinetic_energy": "Zn 33%, Sn 28%, Cu 21%"}, {"frequency_cm-1": 89, "symmetry": "B2 (∥ b)", "relative_intensity": 0, "raman_active": true, "kinetic_energy": "Cu 54%, Zn 22%, S 16%"}, {"frequency_cm-1": 94, "symmetry": "A2", "relative_intensity": null, "raman_active": true, "kinetic_energy": "Cu 78%"}, {"frequency_cm-1": 97, "symmetry": "A1 (∥ c)", "relative_intensity": 0, "raman_active": true, "kinetic_energy": "Cu 46%, Zn 23%, Sn 20%"}, {"frequency_cm-1": 100, "symmetry": "B2 (∥ b)", "relative_intensity": 0, "raman_active": true, "kinetic_energy": "Zn 31%, Sn 31%, Cu 24%"}, {"frequency_cm-1": 102, "symmetry": "B1 (∥ a)", "relative_intensity": 0, "raman_active": true, "kinetic_energy": "Cu 67%"}, {"frequency_cm-1": 105, "symmetry": "A1 (∥ c)", "relative_intensity": 0, "raman_active": true, "kinetic_energy": "Cu 34%, Sn 30%, Zn 26%"}, {"frequency_cm-1": 132, "symmetry": "B2 (∥ b)", "relative_intensity": 0, "raman_active": true, "kinetic_energy": "Cu 69%, Sn 20%"}, {"frequency_cm-1": 141, "symmetry": "B2 (∥ b)", "relative_intensity": 0, "raman_active": true, "kinetic_energy": "Cu 61%, Zn 31%"}, {"frequency_cm-1": 145, "symmetry": "A2", "relative_intensity": null, "raman_active": true, "kinetic_energy": "Zn 46%, Sn 25%, Cu 16%"}, {"frequency_cm-1": 150, "symmetry": "A1 (∥ c)", "relative_intensity": 0, "raman_active": true, "kinetic_energy": "Cu 53%, Zn 29%"}, {"frequency_cm-1": 154, "symmetry": "A1 (∥ c)", "relative_intensity": 0, "raman_active": true, "kinetic_energy": "Cu 56%, Zn 23%, Sn 16%"}, {"frequency_cm-1": 156, "symmetry": "B1 (∥ a)", "relative_intensity": 0, "raman_active": true, "kinetic_energy": "Zn 39%, Cu 36%, Sn 20%"}, {"frequency_cm-1": 158, "symmetry": "B2 (∥ b)", "relative_intensity": 0, "raman_active": true, "kinetic_energy": "Cu 39%, Zn 32%, Sn 21%"}, {"frequency_cm-1": 231, "symmetry": "B1 (∥ a)", "relative_intensity": 66, "raman_active": true, "kinetic_energy": "S 73%, Cu 23%", "motion": "stretches Cu–S"}, {"frequency_cm-1": 235, "symmetry": "A2", "relative_intensity": null, "raman_active": true, "kinetic_energy": "S 77%, Cu 23%", "motion": "stretches Cu–S"}, {"frequency_cm-1": 244, "symmetry": "A1 (∥ c)", "relative_intensity": 100, "raman_active": true, "kinetic_energy": "S 75%, Cu 16%", "motion": "stretches Cu–S"}, {"frequency_cm-1": 260, "symmetry": "B2 (∥ b)", "relative_intensity": 31, "raman_active": true, "kinetic_energy": "S 82%", "motion": "stretches Cu–S"}, {"frequency_cm-1": 262, "symmetry": "A2", "relative_intensity": null, "raman_active": true, "kinetic_energy": "S 84%", "motion": "stretches Cu–S"}, {"frequency_cm-1": 267, "symmetry": "B1 (∥ a)", "relative_intensity": 4, "raman_active": true, "kinetic_energy": "S 91%", "motion": "stretches Cu–S"}, {"frequency_cm-1": 272, "symmetry": "B2 (∥ b)", "relative_intensity": 19, "raman_active": true, "kinetic_energy": "S 90%", "motion": "stretches Cu–S and Zn–S"}, {"frequency_cm-1": 272, "symmetry": "A2", "relative_intensity": null, "raman_active": true, "kinetic_energy": "S 84%", "motion": "stretches Zn–S"}, {"frequency_cm-1": 276, "symmetry": "A1 (∥ c)", "relative_intensity": 28, "raman_active": true, "kinetic_energy": "S 79%, Zn 15%", "motion": "stretches Zn–S"}, {"frequency_cm-1": 282, "symmetry": "B1 (∥ a)", "relative_intensity": 11, "raman_active": true, "kinetic_energy": "S 93%", "motion": "stretches Cu–S"}, {"frequency_cm-1": 291, "symmetry": "B1 (∥ a)", "relative_intensity": 51, "raman_active": true, "kinetic_energy": "S 86%", "motion": "stretches Cu–S and Zn–S"}, {"frequency_cm-1": 291, "symmetry": "A2", "relative_intensity": null, "raman_active": true, "kinetic_energy": "S 91%", "motion": "stretches Cu–S"}, {"frequency_cm-1": 299, "symmetry": "A1 (∥ c)", "relative_intensity": 1, "raman_active": true, "kinetic_energy": "S 88%", "motion": "stretches Zn–S"}, {"frequency_cm-1": 299, "symmetry": "B2 (∥ b)", "relative_intensity": 11, "raman_active": true, "kinetic_energy": "S 84%", "motion": "stretches Zn–S"}, {"frequency_cm-1": 300, "symmetry": "B2 (∥ b)", "relative_intensity": 54, "raman_active": true, "kinetic_energy": "S 82%", "motion": "stretches Zn–S"}, {"frequency_cm-1": 302, "symmetry": "A1 (∥ c)", "relative_intensity": 16, "raman_active": true, "kinetic_energy": "S 90%", "motion": "stretches Zn–S"}, {"frequency_cm-1": 314, "symmetry": "A1 (∥ c)", "relative_intensity": 0, "raman_active": true, "kinetic_energy": "S 97%"}, {"frequency_cm-1": 327, "symmetry": "B2 (∥ b)", "relative_intensity": 9, "raman_active": true, "kinetic_energy": "S 99%"}, {"frequency_cm-1": 329, "symmetry": "A2", "relative_intensity": null, "raman_active": true, "kinetic_energy": "S 81%, Sn 19%"}, {"frequency_cm-1": 329, "symmetry": "B1 (∥ a)", "relative_intensity": 64, "raman_active": true, "kinetic_energy": "S 83%, Sn 16%"}, {"frequency_cm-1": 340, "symmetry": "B2 (∥ b)", "relative_intensity": 9, "raman_active": true, "kinetic_energy": "S 83%, Sn 17%"}, {"frequency_cm-1": 343, "symmetry": "A1 (∥ c)", "relative_intensity": 7, "raman_active": true, "kinetic_energy": "S 84%, Sn 16%"}, {"frequency_cm-1": 348, "symmetry": "A1 (∥ c)", "relative_intensity": 58, "raman_active": true, "kinetic_energy": "S 87%"}, {"frequency_cm-1": 357, "symmetry": "B2 (∥ b)", "relative_intensity": 26, "raman_active": true, "kinetic_energy": "S 85%"}]}, "ground_state": {"method": "r²SCAN", "program": "dft", "energy_above_hull_meV_per_atom": 10, "magnetic_order": "none"}, "notes_on_the_results": {"notes": ["The Born charges, as means over directions and each element's atoms, are 0.71 for Cu, 2.06 for Zn, 3.06 for Sn and −1.63 for S. A line's dipole needn't follow from the mean Born charges, since their principal values run from −2.74 to −0.90 for S.", "The remaining notes are on the crystal's structure and ground state.", "Another structure of this formula, a measured one (COD 4328658) in space group I-4, lies 8 meV per atom below the crystal."]}, "run_times": {"this_property": ["r²SCAN DFPT Γ-point phonons, permittivity and Born charges with their ground state (16 atoms, 120 k-points, further k-points of its own for the field's response): 3.6 min on 16 vCPUs (AMD EPYC)."]}}